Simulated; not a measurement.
{"series": "La in silicides, on a non-metal's site", "what_changes": "the host", "about": "These values are gathered from the members' own records, and the series may have further members that aren't given here. A pair of members is compared in the methods that have both. The methods disagree on it if two put it in opposite orders, each by more than any stated margin, and it's otherwise too close to tell if one is within that margin. Signs are counted likewise. A percentage is null where the mean size is within the margin. Agreement between methods doesn't show that they're right.", "quantities": [{"quantity": "the solution energy from the guest's element, with the replaced atom going to its own pure element, in eV", "methods_and_checks": [{"for": ["C49 TiSi₂ (Si site)", "TiSi (Si site)", "TiSi₂ (Si site)", "Ti₅Si₃ (Si site)", "CoSi₂ (Si site)", "NiSi (Si site)", "NiSi₂ (Si site)", "Ni₂Si (Si site)", "Ni₃Si (Si site)", "ZrSi₂ (Si site)", "NbSi₂ (Si site)", "MoSi₂ (Si site)", "Mo₃Si (Si site)", "CsCl-type RuSi (Si site)", "RhSi (Si site)", "Pd₂Si (Si site)", "TaSi₂ (Si site)", "WSi₂ (Si site)", "IrSi (Si site)"], "about": "Calculated in the DFT code at 0 K, at r²SCAN's structures, which began from a learned potential's search. The other methods are single points. These solution energies haven't been checked against measurements."}, {"for": ["VSi₂ (Si site)", "CoSi (Si site)"], "about": "The other methods are single points. These solution energies haven't been checked against measurements."}], "members": [{"member": "C49 TiSi₂ (Si site)", "r²SCAN": 4.0, "PBEsol": 3.86, "RPBE": 3.61, "optB86b-vdW": 3.59}, {"member": "TiSi (Si site)", "r²SCAN": 5.18, "PBEsol": 4.94, "RPBE": 4.94, "optB86b-vdW": 4.81}, {"member": "TiSi₂ (Si site)", "note": "Its own record lists a doubt.", "r²SCAN": 3.15, "PBEsol": 3.22, "RPBE": 3.16, "optB86b-vdW": 2.94}, {"member": "Ti₅Si₃ (Si site)", "r²SCAN": 5.61, "PBEsol": 5.29, "RPBE": 5.44, "optB86b-vdW": 5.19}, {"member": "VSi₂ (Si site)"}, {"member": "CoSi (Si site)"}, {"member": "CoSi₂ (Si site)", "r²SCAN": 3.45, "PBEsol": 3.23, "RPBE": 3.0, "optB86b-vdW": 2.93}, {"member": "NiSi (Si site)", "note": "Its own record lists a doubt.", "r²SCAN": 2.66, "PBEsol": 2.78, "RPBE": 2.31, "optB86b-vdW": 2.31}, {"member": "NiSi₂ (Si site)", "r²SCAN": 3.2, "PBEsol": 2.99, "RPBE": 2.53, "optB86b-vdW": 2.52}, {"member": "Ni₂Si (Si site)", "r²SCAN": 3.72, "PBEsol": 3.64, "RPBE": 3.17, "optB86b-vdW": 3.13}, {"member": "Ni₃Si (Si site)", "r²SCAN": 3.46, "PBEsol": 3.41, "RPBE": 2.99, "optB86b-vdW": 2.91}, {"member": "ZrSi₂ (Si site)", "r²SCAN": 3.46, "PBEsol": 3.58, "RPBE": 3.37, "optB86b-vdW": 3.35}, {"member": "NbSi₂ (Si site)", "r²SCAN": 4.48, "PBEsol": 4.39, "RPBE": 4.29, "optB86b-vdW": 4.06}, {"member": "MoSi₂ (Si site)", "note": "Its own record lists a doubt.", "r²SCAN": 4.89, "PBEsol": 4.76, "RPBE": 4.62, "optB86b-vdW": 4.37}, {"member": "Mo₃Si (Si site)", "r²SCAN": 6.66, "PBEsol": 6.33, "RPBE": 6.22, "optB86b-vdW": 6.05}, {"member": "CsCl-type RuSi (Si site)", "r²SCAN": 3.28, "PBEsol": 3.21, "RPBE": 3.01, "optB86b-vdW": 2.8}, {"member": "RhSi (Si site)", "note": "Its own record lists a doubt.", "r²SCAN": 2.98, "PBEsol": 3.2, "RPBE": 2.81, "optB86b-vdW": 2.68}, {"member": "Pd₂Si (Si site)", "r²SCAN": 0.61, "PBEsol": 1.28, "RPBE": 0.56, "optB86b-vdW": 0.78}, {"member": "TaSi₂ (Si site)", "r²SCAN": 5.26, "PBEsol": 5.03, "RPBE": 4.87, "optB86b-vdW": 4.68}, {"member": "WSi₂ (Si site)", "note": "Its own record lists a doubt.", "r²SCAN": 5.87, "PBEsol": 5.62, "RPBE": 5.48, "optB86b-vdW": 5.22}, {"member": "IrSi (Si site)", "note": "Its own record lists a doubt.", "r²SCAN": 3.1, "PBEsol": 3.24, "RPBE": 2.86, "optB86b-vdW": 2.7}]}, {"quantity": "the migration barrier of the guest and a vacancy as a pair, along the easiest direction, in eV", "methods_and_checks": [{"for": ["C49 TiSi₂ (Si site)", "TiSi (Si site)", "TiSi₂ (Si site)", "CoSi₂ (Si site)", "NiSi (Si site)", "NiSi₂ (Si site)", "ZrSi₂ (Si site)", "NbSi₂ (Si site)", "MoSi₂ (Si site)", "CsCl-type RuSi (Si site)", "RhSi (Si site)", "TaSi₂ (Si site)", "WSi₂ (Si site)", "IrSi (Si site)"], "about": "Calculated in the DFT code at 0 K, at r²SCAN's structures, which began from a learned potential's search. The other methods are single points. In compounds, activation energies were on average 51% off the measured ones, and 9 of 10 were too high. That misses our mark for the values."}, {"for": ["VSi₂ (Si site)", "CoSi (Si site)"], "about": "The other methods are single points. In compounds, activation energies were on average 51% off the measured ones, and 9 of 10 were too high. That misses our mark for the values."}], "members": [{"member": "C49 TiSi₂ (Si site)", "r²SCAN": 2.38, "PBEsol": 2.52, "RPBE": 2.28, "optB86b-vdW": 2.41}, {"member": "TiSi (Si site)", "note": "Its own record lists a doubt.", "r²SCAN": 3.02, "PBEsol": 2.97, "RPBE": 2.86, "optB86b-vdW": 2.97}, {"member": "TiSi₂ (Si site)", "note": "Its own record lists a doubt.", "r²SCAN": 2.1, "PBEsol": 2.19, "RPBE": 2.06, "optB86b-vdW": 2.08}, {"member": "VSi₂ (Si site)"}, {"member": "CoSi (Si site)"}, {"member": "CoSi₂ (Si site)", "note": "A host atom's hop limits the path, and atoms can take wrong sites well under its top. Cycles with two host atoms on wrong sites weren't tried, so the barrier is an upper bound. Its own record lists a doubt.", "r²SCAN": 3.96, "PBEsol": 3.76, "RPBE": 3.35, "optB86b-vdW": 3.5}, {"member": "NiSi (Si site)", "note": "A host atom's hop limits the path, and atoms can take wrong sites well under its top. Cycles with two host atoms on wrong sites weren't tried, so the barrier is an upper bound. Its own record lists a doubt.", "r²SCAN": 1.61, "PBEsol": 1.63, "RPBE": 1.53, "optB86b-vdW": 1.57}, {"member": "NiSi₂ (Si site)", "note": "A host atom's hop limits the path, and atoms can take wrong sites well under its top. Cycles with two host atoms on wrong sites weren't tried, so the barrier is an upper bound. Its own record lists a doubt.", "r²SCAN": 2.14, "PBEsol": 1.83, "RPBE": 1.75, "optB86b-vdW": 1.81}, {"member": "ZrSi₂ (Si site)", "r²SCAN": 2.16, "PBEsol": 2.14, "RPBE": 2.04, "optB86b-vdW": 2.17}, {"member": "NbSi₂ (Si site)", "r²SCAN": 2.49, "PBEsol": 2.45, "RPBE": 2.45, "optB86b-vdW": 2.42}, {"member": "MoSi₂ (Si site)", "note": "Its own record lists a doubt.", "r²SCAN": 1.94, "PBEsol": 1.89, "RPBE": 1.79, "optB86b-vdW": 1.79}, {"member": "CsCl-type RuSi (Si site)", "r²SCAN": 1.56, "PBEsol": 1.64, "RPBE": 1.41, "optB86b-vdW": 1.41}, {"member": "RhSi (Si site)", "note": "Its own record lists a doubt.", "r²SCAN": 2.11, "PBEsol": 2.26, "RPBE": 2.0, "optB86b-vdW": 2.17}, {"member": "TaSi₂ (Si site)", "r²SCAN": 2.98, "PBEsol": 2.93, "RPBE": 2.86, "optB86b-vdW": 2.86}, {"member": "WSi₂ (Si site)", "note": "A host atom's hop limits the path, and atoms can take wrong sites well under its top. Cycles with two host atoms on wrong sites weren't tried, so the barrier is an upper bound. Its own record lists a doubt.", "r²SCAN": 2.15, "PBEsol": 2.09, "RPBE": 2.0, "optB86b-vdW": 1.98}, {"member": "IrSi (Si site)", "note": "A host atom's hop limits the path, and atoms can take wrong sites well under its top. Cycles with two host atoms on wrong sites weren't tried, so the barrier is an upper bound. Its own record lists a doubt.", "r²SCAN": 2.31, "PBEsol": 2.31, "RPBE": 2.12, "optB86b-vdW": 2.27}]}, {"quantity": "the activation energy at a fixed concentration of vacancies, in eV", "methods_and_checks": [{"for": ["C49 TiSi₂ (Si site)", "TiSi (Si site)", "TiSi₂ (Si site)", "CoSi₂ (Si site)", "NiSi (Si site)", "NiSi₂ (Si site)", "ZrSi₂ (Si site)", "NbSi₂ (Si site)", "MoSi₂ (Si site)", "CsCl-type RuSi (Si site)", "RhSi (Si site)", "TaSi₂ (Si site)", "WSi₂ (Si site)", "IrSi (Si site)"], "about": "Calculated in the DFT code at 0 K, at r²SCAN's structures, which began from a learned potential's search. The other methods are single points. In compounds, activation energies were on average 51% off the measured ones, and 9 of 10 were too high. That misses our mark for the values."}, {"for": ["VSi₂ (Si site)", "CoSi (Si site)"], "about": "The other methods are single points. In compounds, activation energies were on average 51% off the measured ones, and 9 of 10 were too high. That misses our mark for the values."}], "members": [{"member": "C49 TiSi₂ (Si site)", "r²SCAN": -0.24, "PBEsol": 0.04, "RPBE": -0.09, "optB86b-vdW": -0.09}, {"member": "TiSi (Si site)", "note": "Its own record lists a doubt.", "r²SCAN": 0.76, "PBEsol": 0.9, "RPBE": 0.76, "optB86b-vdW": 0.8}, {"member": "TiSi₂ (Si site)", "note": "Its own record lists a doubt.", "r²SCAN": 0.21, "PBEsol": 0.26, "RPBE": 0.23, "optB86b-vdW": 0.22}, {"member": "VSi₂ (Si site)"}, {"member": "CoSi (Si site)"}, {"member": "CoSi₂ (Si site)", "note": "A host atom's hop limits the path, and atoms can take wrong sites well under its top. Cycles with two host atoms on wrong sites weren't tried, so the barrier is an upper bound. Its own record lists a doubt.", "r²SCAN": -0.39, "PBEsol": -0.39, "RPBE": -0.45, "optB86b-vdW": -0.35}, {"member": "NiSi (Si site)", "note": "A host atom's hop limits the path, and atoms can take wrong sites well under its top. Cycles with two host atoms on wrong sites weren't tried, so the barrier is an upper bound. Its own record lists a doubt.", "r²SCAN": -0.5, "PBEsol": -0.42, "RPBE": -0.34, "optB86b-vdW": -0.31}, {"member": "NiSi₂ (Si site)", "note": "A host atom's hop limits the path, and atoms can take wrong sites well under its top. Cycles with two host atoms on wrong sites weren't tried, so the barrier is an upper bound. Its own record lists a doubt.", "r²SCAN": -1.01, "PBEsol": -1.05, "RPBE": -0.94, "optB86b-vdW": -0.95}, {"member": "ZrSi₂ (Si site)", "r²SCAN": -0.42, "PBEsol": -0.44, "RPBE": -0.43, "optB86b-vdW": -0.38}, {"member": "NbSi₂ (Si site)", "r²SCAN": -0.28, "PBEsol": -0.2, "RPBE": -0.15, "optB86b-vdW": -0.17}, {"member": "MoSi₂ (Si site)", "note": "Its own record lists a doubt.", "r²SCAN": -0.51, "PBEsol": -0.43, "RPBE": -0.44, "optB86b-vdW": -0.45}, {"member": "CsCl-type RuSi (Si site)", "r²SCAN": 1.51, "PBEsol": 1.58, "RPBE": 1.29, "optB86b-vdW": 1.29}, {"member": "RhSi (Si site)", "note": "Its own record lists a doubt.", "r²SCAN": 0.07, "PBEsol": 0.24, "RPBE": 0.11, "optB86b-vdW": 0.18}, {"member": "TaSi₂ (Si site)", "r²SCAN": -0.09, "PBEsol": 0.03, "RPBE": 0.05, "optB86b-vdW": 0.05}, {"member": "WSi₂ (Si site)", "note": "A host atom's hop limits the path, and atoms can take wrong sites well under its top. Cycles with two host atoms on wrong sites weren't tried, so the barrier is an upper bound. Its own record lists a doubt.", "r²SCAN": -0.49, "PBEsol": -0.46, "RPBE": -0.44, "optB86b-vdW": -0.45}, {"member": "IrSi (Si site)", "note": "A host atom's hop limits the path, and atoms can take wrong sites well under its top. Cycles with two host atoms on wrong sites weren't tried, so the barrier is an upper bound. Its own record lists a doubt.", "r²SCAN": -0.39, "PBEsol": -0.29, "RPBE": -0.35, "optB86b-vdW": -0.35}]}, {"quantity": "the binding energy of the lowest pair of the guest and a vacancy, positive where they attract, in eV", "methods_and_checks": [{"for": ["C49 TiSi₂ (Si site)", "TiSi (Si site)", "TiSi₂ (Si site)", "CoSi₂ (Si site)", "NiSi (Si site)", "NiSi₂ (Si site)", "ZrSi₂ (Si site)", "NbSi₂ (Si site)", "MoSi₂ (Si site)", "CsCl-type RuSi (Si site)", "RhSi (Si site)", "TaSi₂ (Si site)", "WSi₂ (Si site)", "IrSi (Si site)"], "about": "Calculated in the DFT code at 0 K, at r²SCAN's structures, which began from a learned potential's search. The other methods are single points. In compounds, activation energies were on average 51% off the measured ones, and 9 of 10 were too high. That misses our mark for the values."}, {"for": ["VSi₂ (Si site)", "CoSi (Si site)"], "about": "The other methods are single points. In compounds, activation energies were on average 51% off the measured ones, and 9 of 10 were too high. That misses our mark for the values."}], "members": [{"member": "C49 TiSi₂ (Si site)", "r²SCAN": 2.62, "PBEsol": 2.48, "RPBE": 2.37, "optB86b-vdW": 2.49}, {"member": "TiSi (Si site)", "note": "Its own record lists a doubt.", "r²SCAN": 2.26, "PBEsol": 2.07, "RPBE": 2.1, "optB86b-vdW": 2.16}, {"member": "TiSi₂ (Si site)", "note": "Its own record lists a doubt.", "r²SCAN": 1.89, "PBEsol": 1.93, "RPBE": 1.84, "optB86b-vdW": 1.86}, {"member": "VSi₂ (Si site)"}, {"member": "CoSi (Si site)"}, {"member": "CoSi₂ (Si site)", "note": "A host atom's hop limits the path, and atoms can take wrong sites well under its top. Cycles with two host atoms on wrong sites weren't tried, so the barrier is an upper bound. Its own record lists a doubt.", "r²SCAN": 4.35, "PBEsol": 4.15, "RPBE": 3.8, "optB86b-vdW": 3.85}, {"member": "NiSi (Si site)", "note": "A host atom's hop limits the path, and atoms can take wrong sites well under its top. Cycles with two host atoms on wrong sites weren't tried, so the barrier is an upper bound. Its own record lists a doubt.", "r²SCAN": 2.11, "PBEsol": 2.05, "RPBE": 1.87, "optB86b-vdW": 1.88}, {"member": "NiSi₂ (Si site)", "note": "A host atom's hop limits the path, and atoms can take wrong sites well under its top. Cycles with two host atoms on wrong sites weren't tried, so the barrier is an upper bound. Its own record lists a doubt.", "r²SCAN": 3.14, "PBEsol": 2.88, "RPBE": 2.69, "optB86b-vdW": 2.77}, {"member": "ZrSi₂ (Si site)", "r²SCAN": 2.58, "PBEsol": 2.59, "RPBE": 2.47, "optB86b-vdW": 2.56}, {"member": "NbSi₂ (Si site)", "r²SCAN": 2.77, "PBEsol": 2.65, "RPBE": 2.59, "optB86b-vdW": 2.58}, {"member": "MoSi₂ (Si site)", "note": "Its own record lists a doubt.", "r²SCAN": 2.45, "PBEsol": 2.32, "RPBE": 2.24, "optB86b-vdW": 2.24}, {"member": "CsCl-type RuSi (Si site)", "r²SCAN": 0.05, "PBEsol": 0.06, "RPBE": 0.12, "optB86b-vdW": 0.12}, {"member": "RhSi (Si site)", "note": "Its own record lists a doubt.", "r²SCAN": 2.04, "PBEsol": 2.02, "RPBE": 1.88, "optB86b-vdW": 1.98}, {"member": "TaSi₂ (Si site)", "r²SCAN": 3.07, "PBEsol": 2.9, "RPBE": 2.81, "optB86b-vdW": 2.81}, {"member": "WSi₂ (Si site)", "note": "A host atom's hop limits the path, and atoms can take wrong sites well under its top. Cycles with two host atoms on wrong sites weren't tried, so the barrier is an upper bound. Its own record lists a doubt.", "r²SCAN": 2.64, "PBEsol": 2.54, "RPBE": 2.44, "optB86b-vdW": 2.44}, {"member": "IrSi (Si site)", "note": "A host atom's hop limits the path, and atoms can take wrong sites well under its top. Cycles with two host atoms on wrong sites weren't tried, so the barrier is an upper bound. Its own record lists a doubt.", "r²SCAN": 2.7, "PBEsol": 2.6, "RPBE": 2.47, "optB86b-vdW": 2.62}]}]}